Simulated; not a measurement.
{"formula": "SnGe3", "space_group": "P-4m2", "property": "core-level binding energy in X-ray photoemission", "of": {"line": "Sn 3d5/2"}, "method": {"name": "HSE06 without the valence electrons' spin–orbit coupling, with a core electron taken out of one atom in a supercell of 32 atoms, and the valence electrons relaxed (ΔSCF)", "program": "The DFT code for the core holes in HSE06, with its own PAW data, and the DFT code for the rest", "known_error": "In our tests without moments, this calculation in HSE06 put 15 measured lines of elements past Ti too low by 0.4 to 2.8 eV, so only differences between one element's crystals should be set against measurements. None of those tests took the electron out of a crystal that is treated as having no gap, as is done here."}, "notes": ["The energies are the calculation's own, with no measured line to set their scale. In the supercell, the DFT code's search for a lower state of the electrons was off. Satellites, vibrations and surfaces are left out.", "The remaining notes are on the crystal's structure and ground state.", "r²SCAN puts grey tin, the reference for Sn, about 0.1 eV per atom too far below white tin, the metal (against the real difference in Mehl et al., arXiv:2010.07168). So a metal's formation energy can be about 0.1 eV too high for each Sn atom, as our fit to measured intermetallics also finds, with a wide scatter. That changes its energy above the hull only where elemental Sn is a competing phase."], "caution": "The crystal's structure or ground state is in some doubt; see the notes after the results.", "structure": {"cell": {"a": 4.17, "c": 5.929}, "sites": [["Sn", "1a", 0, 0, 0], ["Ge", "1c", 0.5, 0.5, 0.5], ["Ge", "2g", 0, 0.5, 0.2675]], "relaxed_in": "r²SCAN", "starting_structure": "an ordered model of a disordered alloy, made by putting other elements into a structure from the Materials Project or the Crystallography Open Database and relaxing it with the learned potential PET-OMat"}, "values": {"binding_energy_from_the_fermi_level_eV": 482.44, "counted_from": "the Fermi level"}, "ground_state": {"method": "r²SCAN", "program": "dft", "energy_above_hull_meV_per_atom": 48, "magnetic_order": "none"}, "notes_on_the_results": {"notes": ["The same calculation in plain r²SCAN gives 485.06 eV. Part of that difference is the core's own, and alike in all of the element's crystals.", "In rigid bands the hole's electron would lie 0.57 eV above the Fermi level on average, so it was taken out of the supercell. The charged supercell's potential is aligned by the far atoms, with no other correction for its images. The crystal may not screen that charge fully, which would leave the energy a little too low. We haven't tested the supercell's size in HSE06.", "The DFT code warns that the energy may depend on the supercell's size.", "The remaining notes are on the crystal's structure and ground state.", "The ground state's bands, in r²SCAN, touch or overlap only slightly, and that functional can close a real gap."]}, "run_times": {"this_property": ["HSE06 single point (4 atoms, 216 k-points): 41 s on 16 vCPUs (AMD EPYC).", "r²SCAN single point (4 atoms, 216 k-points): 7 s on 4 vCPUs (AMD EPYC).", "HSE06 ΔSCF core-level binding energy from a ground state and a spin-polarised core-hole run (32 atoms, 3×3×3 k-mesh): 12 min on 16 vCPUs (Intel Xeon).", "r²SCAN ΔSCF core-level binding energy from a ground state and a spin-polarised core-hole run (32 atoms, 3×3×3 k-mesh): 59 s on 16 vCPUs (Intel Xeon).", "Together these used 3.8 vCPU-hours."]}}